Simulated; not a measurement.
{"formula": "AgMn(SeO4)2", "space_group": "C2/m", "property": "electronic permittivity and Born charges", "method": {"name": "HSE06 perturbation theory, with the ions held, on the structure from r²SCAN, in its magnetic order and averaged over that order's domains", "program": "dft", "known_error": "In our tests of HSE06 on 15 magnetic insulators, beside four in which it gave no value or didn't finish, the electronic permittivity was typically 6% from the measured one, and no crystal's mean error was much over 10%, except in two compounds of Eu, whose values were 20 and 51% too high."}, "notes": ["The indices and the reflectance, at normal incidence, hold well below the gap and above the vibrations, and the polarisability is by Clausius and Mossotti's relation. A single permittivity is a mean over directions, and the single index and the reflectance follow from the mean electronic permittivity. The principal indices are listed lowest first, and the birefringence is their spread.", "Tensors have x along a and y in the plane of a and b, and a Born tensor is that of the atom at its site's listed position, with a row for each direction of the field. An element's sites are numbered in the structure's order.", "The remaining notes are on the crystal's structure and ground state.", "r²SCAN can choose the wrong magnetic order, or give one to a crystal that really has none."], "caution": "Some of these results are doubtful; see the notes after them.", "values": {"electronic_permittivity": 3.59, "refractive_index": 1.89, "principal_refractive_indices": [1.854, 1.879, 1.947], "birefringence": 0.093, "reflectance_below_the_gap": 0.095, "electronic_polarisability_Å3_per_formula_unit": 17.8, "electronic_permittivity_tensor": [[3.79, 0, 0.02], [0, 3.53, 0], [0.02, 0, 3.44]], "born_charges_e": [{"site": "Ag", "mean": 1.44, "tensor": [[1.35, 0, 0.09], [0, 1.35, 0], [-0.27, 0, 1.63]]}, {"site": "Mn", "mean": 3.75, "tensor": [[4.42, 0, -0.85], [0, 3.84, 0], [1.1, 0, 2.99]]}, {"site": "Se", "mean": 3.94, "tensor": [[4.06, 0, 0.79], [0, 4.24, 0], [-0.02, 0, 3.52]]}, {"site": "O1", "mean": -1.82, "tensor": [[-3.01, 0, -1.2], [0, -0.93, 0], [-1.11, 0, -1.51]]}, {"site": "O2", "mean": -1.27, "tensor": [[-1.28, 0, 0.16], [0, -1.02, 0], [0.33, 0, -1.53]]}, {"site": "O3", "mean": -1.72, "tensor": [[-1.33, -0.83, 0.31], [-0.7, -2.45, 0.43], [0.19, 0.43, -1.4]]}]}, "structure": {"cell": {"a": 7.993, "b": 5.551, "c": 7.284, "beta": 93.92}, "sites": [["Ag", "2a", 0, 0, 0], ["Mn", "2c", 0, 0, 0.5], ["Se", "4i", 0.3682, 0, 0.7259], ["O", "4i", 0.2342, 0, 0.5383], ["O", "4i", 0.2853, 0, 0.9217], ["O", "8j", 0.0136, 0.2566, 0.2935]], "relaxed_in": "r²SCAN", "starting_structure": "a calculated one, made by putting other elements into a structure from the Materials Project or the Crystallography Open Database and relaxing it with the learned potential PET-OMat"}, "ground_state": {"method": "r²SCAN", "program": "dft", "energy_above_hull_meV_per_atom": 67, "magnetic_order": "antiferromagnetic"}, "notes_on_the_results": {"notes": ["Where the gap without exact exchange is narrow or closed, as it is here, HSE06's electronic permittivity can be far off.", "The structure's stability wasn't tested in HSE06. In r²SCAN a vibration at Γ is imaginary, at 46i cm⁻¹.", "The remaining notes are on the crystal's structure and ground state.", "Without a U, the gap in r²SCAN of a compound with moments on an open d shell can be several times too narrow."]}, "run_times": {"this_property": ["HSE06 single point (24 atoms, 36 k-points, spin-polarised): 2.0 min on 16 vCPUs (AMD EPYC).", "HSE06 DFPT permittivity and Born charges with their ground state (24 atoms, 36 k-points, further k-points of its own for the field's response, spin-polarised): 18 min on 32 vCPUs (AMD EPYC).", "Together these used 10 vCPU-hours."]}}